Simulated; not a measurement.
{"formula": "Li2SrPaF8", "space_group": "I-4", "property": "magnetic ground state among collinear orders", "method": {"name": "r²SCAN", "program": "dft", "known_error": "On compounds of Ce, Yb and the actinides in our tests, it told rightly whether a magnet has a net moment or is an antiferromagnet in 29 of 41, and gave moments to 30 of 43 that have no magnetic order. Its competing phases and elements may have used any of our builds. Put on one zero, their energies agreed within 0.13 meV per atom in nine of ten, but about one magnetic run in fifty ended in another state."}, "notes": ["The moments are spins alone, and a site's is that within a sphere whose radius is about 0.4 of its atom's shortest bond.", "The values with spin–orbit coupling rest on a further run, with no atom moved and the spins started along c. All the others leave it out.", "Few compounds of Pa have been made, so a missing competing phase is likelier than usual.", "A partly filled 5f shell has several states in r²SCAN, and a calculation can end in one that is up to 0.1 eV per atom above the lowest, with another gap and another ranking of the magnetic orders.", "The moments on protactinium are the spins alone, without the orbital moment, which opposes the spin and is usually as large or larger. The real moments on protactinium, and their order, may be quite different, or they may vanish.", "r²SCAN puts the filled 5f levels of protactinium too high and the empty ones too low, so the real gap may be much wider than r²SCAN's, as it was by 1.5 to 2 eV in our tests of three dioxides.", "With spin–orbit coupling a gap in r²SCAN is usually too narrow, so it needn't be nearer the real one than the gap without."], "caution": "Some of these results are doubtful; see the notes after them.", "values": {"magnetic_order": "ferromagnetic", "kind_of_order_is_decided_in_this_method": false, "net_moment_μB_per_formula_unit": 1.0, "magnetisation_T": 0.073, "site_moments_μB": {"Pa": 0.82}, "with_spin_orbit": {"sizes_of_spin_moments_μB": {"Pa": 0.75}, "net_spin_moment_μB_per_formula_unit": 0.93}, "without_it_on_the_same_k_points": {"sizes_of_spin_moments_μB": {"Pa": 0.82}, "net_spin_moment_μB_per_formula_unit": 1.0}}, "structure": {"cell": {"a": 5.289, "c": 11.462}, "sites": [["Li", "2a", 0, 0, 0], ["Li", "2c", 0, 0.5, 0.25], ["Sr", "2b", 0, 0, 0.5], ["Pa", "2d", 0, 0.5, 0.75], ["F", "8g", 0.1397, 0.2731, 0.9137], ["F", "8g", 0.1624, 0.7788, 0.3203]], "relaxed_in": "r²SCAN", "starting_structure": "a calculated one from the Alexandria database"}, "ground_state": {"method": "r²SCAN", "program": "dft", "energy_above_hull_meV_per_atom": 0}, "notes_on_the_results": {"notes": ["The lowest orders that were compared lie within 1 meV per magnetic atom of each other, so in this method the crystal would order only below about 10 K, if at all, unless other pairs of spins couple more strongly.", "The magnetic order is undecided, since the lowest states are too close to rank with confidence. One of them has opposed spins and no net moment, and the values are for another.", "This is the lowest state found from five collinear starts. With the full k-points, and relaxed only where that promised a gain, the best other state, in which the share of Pa–Pa pairs that are opposed is none at 5.29 Å and all at 6.84 Å, lies within 0.1 meV per Pa of it."]}}